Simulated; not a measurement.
{"formula": "K4CrO4", "space_group": "P-1", "property": "electric field gradients and quadrupole couplings", "method": {"name": "r²SCAN+U (U = 1 eV on Cr)", "program": "dft", "known_error": "In our tests on 74 crystals, none a known magnet or with a U, 83 quadrupole couplings lay typically 10% from the measured ones, but small ones can be far off, and in four salts with nearly degenerate d orbitals Fe's Mössbauer splittings were mostly 1.6 to 3 times too large."}, "notes": ["The gradients are for atoms at rest. Vzz is the tensor's principal value of largest size. A coupling is the size of eQVzz/h, for the isotope's tabulated quadrupole moment Q (Stone, IAEA, INDC(NDS)-0833, 2021). A site's number counts its element's sites in the structure's order.", "The gradients are those of the magnetic state, whose order, uneven filling of the orbitals or slight distortion can give a site a gradient or an asymmetry that the structure's symmetry forbids. Where it makes a site's atoms differ, the largest is given. An NQR line leaves out the hyperfine field of that order, which would split it.", "The remaining notes are on the crystal's structure and ground state.", "In our tests on oxides, the gap in r²SCAN with a U missed measured ones by 0.5 eV on average, and was about as often too wide as too narrow.", "r²SCAN+U can choose the wrong magnetic order, or give one to a crystal that really has none."], "caution": "Some of these results are doubtful; see the notes after them.", "values": {"sites": {"K1": {"Vzz_1e21_V_per_m2": 4.27, "asymmetry": 0.62, "Vzz_axis": "at 82° to its shortest bond (to O)", "isotope": "39K", "quadrupole_coupling_size_MHz": 6.23, "highest_NQR_line_MHz": 3.31}, "K2": {"Vzz_1e21_V_per_m2": 2.77, "asymmetry": 0.18, "Vzz_axis": "at 76° to its shortest bond (to O)", "isotope": "39K", "quadrupole_coupling_size_MHz": 4.04, "highest_NQR_line_MHz": 2.03}, "K3": {"Vzz_1e21_V_per_m2": -3.61, "asymmetry": 0.34, "Vzz_axis": "towards a neighbouring O", "isotope": "39K", "quadrupole_coupling_size_MHz": 5.26, "highest_NQR_line_MHz": 2.68}, "K4": {"Vzz_1e21_V_per_m2": 3.56, "asymmetry": 0.58, "Vzz_axis": "at 68° to its shortest bond (to O)", "isotope": "39K", "quadrupole_coupling_size_MHz": 5.19, "highest_NQR_line_MHz": 2.74}, "Cr": {"Vzz_1e21_V_per_m2": 1.63, "asymmetry": 0.89, "isotope": "53Cr", "quadrupole_coupling_size_MHz": 5.93, "highest_NQR_line_MHz": 3.33}, "O1": {"Vzz_1e21_V_per_m2": 4.83, "asymmetry": 0.28, "isotope": "17O", "quadrupole_coupling_size_MHz": 2.99, "highest_NQR_line_MHz": 0.882}, "O2": {"Vzz_1e21_V_per_m2": 4.01, "asymmetry": 0.38, "isotope": "17O", "quadrupole_coupling_size_MHz": 2.48, "highest_NQR_line_MHz": 0.724}, "O3": {"Vzz_1e21_V_per_m2": 3.51, "asymmetry": 0.21, "isotope": "17O", "quadrupole_coupling_size_MHz": 2.17, "highest_NQR_line_MHz": 0.646}, "O4": {"Vzz_1e21_V_per_m2": 4.4, "asymmetry": 0.25, "isotope": "17O", "quadrupole_coupling_size_MHz": 2.72, "highest_NQR_line_MHz": 0.807}}}, "structure": {"cell": {"a": 6.324, "b": 6.435, "c": 9.236, "alpha": 72.75, "beta": 80.39, "gamma": 67}, "sites": [["K", "2i", 0.2189, 0.4629, 0.1249], ["K", "2i", 0.2449, 0.9247, 0.3472], ["K", "2i", 0.2512, 0.2719, 0.5397], ["K", "2i", 0.2789, 0.0038, 0.9418], ["Cr", "2i", 0.2649, 0.6562, 0.747], ["O", "2i", 0.0459, 0.7898, 0.8772], ["O", "2i", 0.1061, 0.6736, 0.5989], ["O", "2i", 0.4341, 0.3628, 0.8378], ["O", "2i", 0.4418, 0.8292, 0.6864]], "relaxed_in": "r²SCAN+U (U = 1 eV on Cr)", "starting_structure": "a calculated one from the Materials Project"}, "ground_state": {"method": "r²SCAN+U", "program": "dft", "energy_above_hull_meV_per_atom": 0, "magnetic_order": "ferromagnetic", "kind_of_order_is_decided_in_this_method": false}, "notes_on_the_results": {"notes": ["Where the asymmetry is near 1, Vzz's sign and axis say little.", "The remaining notes are on the crystal's structure and ground state.", "The magnetic order is undecided, since the lowest states are too close to rank with confidence.", "The electrons with a U may settle in several states, and this is the lowest that a search found in this cell."]}, "run_times": {"this_property": ["r²SCAN+U single point with electric field gradients (18 atoms, 140 k-points, spin-polarised): 76 s on 16 vCPUs (Intel Xeon)."]}}